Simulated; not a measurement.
{"formula": "MgCo3P8O24", "space_group": "C2", "property": "magnetic ground state among collinear orders", "method": {"name": "r²SCAN+U (U = 2.3 eV on Co)", "program": "dft", "known_error": "On oxides and halides with a U in our tests, it told rightly whether a magnet has a net moment or is an antiferromagnet in 158 of 184, missed measured ordered moments by 0.3 μB on average, and gave an order to 10 of 11 that really have none. Its competing phases and elements may have used one too. Put on one zero, their energies agreed within 0.13 meV per atom in nine of ten, but about one magnetic run in fifty ended in another state."}, "notes": ["The moments are spins alone, and a site's is that within a sphere whose radius is about 0.4 of its atom's shortest bond.", "A label such as Co1 counts that element's sites, in the structure's order.", "In our tests on oxides, the gap in r²SCAN with a U missed measured ones by 0.5 eV on average, and was about as often too wide as too narrow."], "caution": "Some of these results are doubtful; see the notes after them.", "structure": {"cell": {"a": 11.792, "b": 8.285, "c": 10.01, "beta": 119.03}, "sites": [["Mg", "2a", 0, 0.0053, 0], ["Co", "2b", 0, 0.8988, 0.5], ["Co", "4c", 0.2494, 0.203, 0.2497], ["P", "4c", 0.0089, 0.6919, 0.2272], ["P", "4c", 0.0099, 0.2155, 0.7281], ["P", "4c", 0.1963, 0.4629, 0.4457], ["P", "4c", 0.1976, 0.4446, 0.9469], ["O", "4c", 0.0288, 0.834, 0.1539], ["O", "4c", 0.0312, 0.0748, 0.6544], ["O", "4c", 0.0462, 0.193, 0.1659], ["O", "4c", 0.0476, 0.7113, 0.6666], ["O", "4c", 0.0757, 0.346, 0.3997], ["O", "4c", 0.0773, 0.5623, 0.9013], ["O", "4c", 0.1438, 0.5989, 0.316], ["O", "4c", 0.1447, 0.309, 0.8171], ["O", "4c", 0.1993, 0.0329, 0.0716], ["O", "4c", 0.2016, 0.8726, 0.5733], ["O", "4c", 0.2332, 0.3763, 0.0979], ["O", "4c", 0.233, 0.5307, 0.5971]], "relaxed_in": "r²SCAN+U (U = 2.3 eV on Co)", "starting_structure": "a guess, made by putting other elements into another crystal's structure, and relaxing or resizing it with learned potentials"}, "values": {"magnetic_order": "antiferromagnetic", "kind_of_order_is_decided_in_this_method": true, "net_moment_μB_per_formula_unit": 0.0, "site_moments_μB": {"Co1": [2.64, -2.64], "Co2": [2.63, -2.63], "O4": [0.04, -0.04], "O10": [0.04, -0.04]}, "list_of_orders": [{"order": "the ground state's order (spins opposed in none of the Co1–Co2 pairs at 3.23 Å, all at 5.33 Å and none of the Co2–Co2 pairs at 5.57 Å)", "energy_meV_per_magnetic_atom": -1.7}, {"order": "spins opposed in none of the Co1–Co2 pairs at 3.23 Å, all at 5.33 Å and all of the Co2–Co2 pairs at 5.57 Å", "energy_meV_per_magnetic_atom": -1.0}, {"order": "spins opposed in none of the Co1–Co2 pairs at 3.23 Å, none at 5.33 Å and all of the Co2–Co2 pairs at 5.57 Å", "energy_meV_per_magnetic_atom": -0.6}, {"order": "parallel spins", "energy_meV_per_magnetic_atom": 0}, {"order": "spins opposed in all of the Co1–Co2 pairs at 3.23 Å, none at 5.33 Å and none of the Co2–Co2 pairs at 5.57 Å", "energy_meV_per_magnetic_atom": 1.0}]}, "ground_state": {"method": "r²SCAN+U", "program": "dft", "energy_above_hull_meV_per_atom": 0}, "notes_on_the_results": {"notes": ["By their coarse meshes of k-points, the list's energies can be several meV off.", "Spins are parallel out to 3.23 Å, and opposed in all of the Co1–Co2 pairs at 5.33 Å and in none of the Co2–Co2 pairs at 5.57 Å. The spins form alternating (1 0 −1) layers, 4.6 Å apart.", "This is the lowest state found from ten collinear starts. The list's distances and energies, per Co, are from rougher runs with fewer k-points, on the structure relaxed from parallel spins. With the full k-points, and relaxed only where that promised a gain, this state lies 1.7 meV per Co below parallel spins. Relaxing this order promised next to no gain, so its structure is the one to which the parallel start relaxed. The list leaves out further states, from −0.4 up.", "The electrons with a U may settle in several states, and this is the lowest that a search found in this cell."]}}